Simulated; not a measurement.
{"material": "amorphous Si₆₁B₃₃H₆ at 2.066 g/cm³", "nominal_atomic_percent": {"B": 33.0, "H": 6.0, "Si": 61.0}, "how_its_cells_were_made": "Learned potentials (NEPs) cooled 6 melts of about 104 atoms (starting temperature 2300 to 2800 K) at 5 to 6.1 K/ps, at the stated density. Of several coolings of each, the amorphous one of lowest energy was annealed by the learned potential PET-MAD. The amorphous ones were 6 from NEP89. VASP, in r²SCAN+rVV10 without spin, then relaxed each glass's atoms at 0 K. Springs hindered gas molecules from forming while it was hot, and where there is Si they also hinder any O from bonding to C or H. The density is an input. So fast a quench leaves far more dangling bonds than a real film has, and the composition may really crystallise or unmix.", "cell": "Number 6 of 6. One cell's values scatter about the glass's.", "atoms_in_the_cell": {"B": 34, "H": 6, "Si": 63}, "structure": {"method": "A learned potential's quench, last relaxed in r²SCAN+rVV10 by our DFT code.", "cubic_cell_side_angstrom": 11.987, "positions_angstrom": {"B": [[3.08, 6.38, 9.35], [7.65, 1.91, 9.25], [8.0, 6.14, 2.04], [2.26, 5.9, 10.74], [8.5, 0.37, 11.46], [11.19, 6.77, 11.85], [9.69, 1.62, 11.22], [10.35, 7.86, 2.53], [8.81, 7.71, 1.39], [8.65, 0.09, 7.28], [10.78, 6.39, 3.24], [7.51, 11.84, 8.63], [11.45, 5.01, 2.33], [8.27, 11.26, 10.13], [9.56, 7.29, 11.65], [9.08, 6.71, 3.21], [7.95, 2.03, 11.02], [10.6, 1.71, 9.78], [10.47, 8.2, 0.86], [9.13, 2.74, 9.79], [8.26, 2.89, 8.06], [9.06, 1.79, 6.9], [7.79, 4.94, 5.61], [9.99, 11.98, 10.28], [7.48, 1.39, 7.55], [9.23, 11.13, 8.67], [9.65, 5.02, 2.8], [8.68, 4.73, 0.99], [7.08, 0.64, 10.31], [9.9, 5.47, 11.79], [10.28, 4.25, 1.3], [8.27, 6.25, 0.35], [11.62, 5.36, 0.69], [11.69, 6.93, 1.69]], "H": [[6.44, 1.42, 6.96], [8.59, 11.35, 6.33], [4.18, 2.03, 5.46], [3.7, 1.62, 3.17], [10.52, 8.81, 3.25], [6.57, 11.17, 8.3]], "Si": [[6.51, 6.15, 11.34], [0.22, 11.61, 6.84], [2.07, 6.62, 4.19], [5.06, 9.21, 10.52], [8.71, 7.92, 9.89], [10.19, 7.36, 6.7], [4.21, 2.01, 0.14], [8.9, 1.33, 2.76], [0.95, 4.46, 7.31], [1.01, 4.48, 11.51], [0.26, 9.27, 9.42], [10.38, 2.25, 1.09], [1.56, 7.64, 2.12], [1.73, 0.1, 10.92], [2.33, 9.77, 3.02], [1.84, 2.19, 0.18], [2.09, 2.79, 8.67], [2.97, 0.48, 8.95], [4.68, 7.65, 8.83], [4.72, 4.67, 7.41], [1.9, 10.36, 7.99], [6.93, 6.54, 9.02], [7.29, 3.3, 0.49], [7.39, 9.6, 10.85], [0.72, 3.64, 3.26], [7.72, 9.39, 1.18], [0.51, 1.61, 2.0], [9.85, 1.79, 5.01], [5.0, 7.73, 0.31], [4.18, 10.76, 1.87], [10.94, 10.23, 1.06], [2.89, 4.44, 3.69], [4.75, 1.08, 2.25], [8.86, 11.41, 1.3], [9.37, 4.24, 4.66], [10.02, 4.51, 10.0], [11.21, 5.78, 8.39], [11.72, 6.44, 5.0], [8.22, 6.89, 5.07], [11.64, 10.96, 10.96], [6.77, 2.33, 2.63], [0.4, 11.28, 2.76], [3.25, 8.51, 7.07], [0.31, 2.68, 10.14], [3.53, 8.38, 4.76], [3.66, 4.33, 9.67], [7.21, 4.65, 7.53], [11.73, 3.95, 5.35], [4.14, 5.12, 1.77], [2.73, 6.16, 7.39], [4.97, 0.55, 10.46], [4.34, 3.51, 5.34], [5.84, 7.81, 4.17], [10.07, 9.19, 8.37], [6.11, 5.87, 2.84], [3.73, 10.87, 11.55], [2.96, 6.69, 0.51], [6.41, 4.07, 4.29], [11.51, 0.08, 4.8], [0.44, 6.98, 10.12], [10.51, 0.76, 8.03], [5.09, 4.18, 11.77], [5.71, 9.04, 2.16]]}}, "density": {"method": "It's an input.", "g_per_cm3": 2.07}, "pressure": {"method": "The static pressure at that density, in r²SCAN+rVV10 by our DFT code.", "known_error": "It was within 1.5 GPa of VASP's in 19 films. It depends on the quench, and isn't a prediction of a deposited film's stress.", "gpa": -3.5}, "thermal_conductivity": {"method": "Calculated by the harmonic theory of Allen and Feldman, in r²SCAN+rVV10 without spin, by our plane-wave PAW DFT code. That relaxed the cell's atoms again at its volume, to 0.003 eV/Å, and found its force constants by perturbation theory, at 500 eV and the k-point (¼, ¼, ¼). They were interpolated to 4×4×4 wavevectors. The long-ranged forces of the Born charges are left out in this cell, where the filled and empty levels at that k-point, which may be a defect's, lie within 0.5 eV, and the levels there are smeared by 0.05 eV. A mode's diffusivity sums its couplings to the others by the heat flux, and we gave that sum's delta function a Gaussian's standard deviation of 1.3 meV, which is four spacings of the lower half of the modes. The modes have Bose–Einstein statistics, and the structure is frozen at every temperature. Anharmonicity, the long free paths of sound waves, any electrons' heat and a film's interfaces are left out.", "known_error": "It failed its check, and can read far too low. For 17 films of silicon nitride, silicon and carbon at room temperature, it gave a median 0.7 of the measured value, and 0.4 to 1.0 for eight in ten. It told them apart no better than one constant does. Hydrogenated silicon came out at a third of the measured value, and a bulk diamond-like carbon at under a tenth. Three carbon films read 0.8 to 1.5 at room temperature, and 0.4 to 0.9 at 100 K.", "cautions": ["Some of these results are doubtful; see the notes after them."], "at_300_k_w_per_m_k": 0.609, "along_x_y_and_z_at_300_k_w_per_m_k": [0.642, 0.609, 0.576], "by_temperature_w_per_m_k": {"100 K": 0.355, "150 K": 0.475, "200 K": 0.543, "250 K": 0.584, "300 K": 0.609, "400 K": 0.637, "500 K": 0.652, "600 K": 0.66}, "notes_on_the_results": {"cautions": ["In this cell, halving or doubling the Gaussian changes the value at 100 K by 14%."]}}, "run_times": ["r²SCAN+rVV10 relaxation, perturbation theory and Allen–Feldman sums in our DFT code (103 atoms): 614 s on 16 vCPUs (AMD EPYC)."]}